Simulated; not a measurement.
{"formula": "Na3OsO4", "space_group": "P2/c", "property": "effective masses", "method": {"name": "r²SCAN without spin–orbit coupling or phonons, as the bare bands' conductivity masses, averaged over each edge's carriers at 300 K", "program": "The DFT code and BoltzTraP2 26.3.1"}, "notes": ["A carrier's mass is the harmonic mean over directions.", "The distance to the next band is the least at one k-point, among the states within 0.1 eV of the edge.", "Spin–orbit coupling on its heavy atoms can change the masses markedly.", "The moments are held in their order, which a real crystal may have lost at 300 K. Another order, even of nearly the same energy, can halve or double a heavy mass.", "The remaining notes are on the crystal's structure and ground state.", "With spin–orbit coupling a gap in r²SCAN is usually too narrow, so it needn't be nearer the real one than the gap without.", "The magnetic orders were compared without spin–orbit coupling, which is strong on Os, and can change which is lowest.", "r²SCAN can choose the wrong magnetic order, or give one to a crystal that really has none."], "caution": "Some of these results are doubtful; see the notes after them.", "structure": {"cell": {"a": 5.671, "b": 6.449, "c": 5.441, "beta": 109.75}, "sites": [["Na", "2e", 0, 0.1219, 0.25], ["Na", "2e", 0, 0.6152, 0.25], ["Na", "2f", 0.5, 0.3801, 0.25], ["Os", "2f", 0.5, 0.87, 0.25], ["O", "4g", 0.2769, 0.3335, 0.5402], ["O", "4g", 0.3048, 0.0996, 0.9933]], "relaxed_in": "r²SCAN", "starting_structure": "a calculated one from the Alexandria database"}, "values": {"electron_mass_mₑ": 15, "electron_masses_by_direction_mₑ": {"at 7° from c": 13, "along b": 14, "at 7° from the normal to the bc plane": 20}, "electron_density_of_states_mass_mₑ": 13, "effective_density_of_conduction_states_at_300_K_per_cm3": 1.1e+21, "distance_to_the_next_conduction_band_of_its_spin_eV": 0.0, "hole_mass_mₑ": 7.1, "hole_masses_by_direction_mₑ": {"along c": 3.0, "along b": 22, "normal to the bc plane": 23}, "hole_density_of_states_mass_mₑ": 16, "effective_density_of_valence_states_at_300_K_per_cm3": 1.6e+21, "distance_to_the_next_valence_band_of_its_spin_eV": 0.0}, "ground_state": {"method": "r²SCAN", "program": "dft", "energy_above_hull_meV_per_atom": 0, "magnetic_order": "antiferromagnetic"}, "notes_on_the_results": {"notes": ["The gap of these bands, 1.50 eV, is well under HSE06's, 2.78, so their edges may be other states than the real ones, or have other shapes.", "The magnetic cell is twice as large as the crystal's primitive cell. That folds the bands, so the next band can be the same one, brought from another wavevector.", "The remaining notes are on the crystal's structure and ground state.", "The ground state's band edges weren't searched for again with spin–orbit coupling, so its gap with that may be too wide.", "Without a U, the gap in r²SCAN of a compound with moments on an open d shell can be several times too narrow."], "on_the_method": {"known_error": "We have no test on magnets or on bands as narrow as its electrons' and holes', whose masses depend strongly on the functional, and whose real carriers often hop as small polarons."}}, "run_times": {"this_property": ["r²SCAN single point with band energies, 7 runs (32 atoms, 108 k-points, spin-polarised): from 28 s (bands at 5 k-points) to 3.6 min (bands at 320 k-points) on 16 vCPUs (Intel Xeon), summing to 12 min.", "BoltzTraP2, band interpolation and Boltzmann transport (32 atoms, 24 bands, 555 irreducible k-points): 29 s on 4 vCPUs (Intel Xeon).", "Together these used 3.1 vCPU-hours."]}}